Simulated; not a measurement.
{"formula": "BaRuO4", "space_group": "P2_1/c", "property": "lattice thermal conductivity", "of": {"temperature_K": 600}, "method": {"name": "the phonons' Boltzmann equation with three-phonon, four-phonon and isotope scattering but none by spins, and wave-like tunnelling between branches, on forces from r²SCAN", "program": "The DFT code, phono3py 4.13 and FourPhonon 1.3, with our own scripts for the force constants", "known_error": "In our tests near 300 K, some in PBEsol, crystals that were too anharmonic for this method or had imaginary modes came out at 0.3 to 4 times the measured value."}, "notes": ["The crystal is taken as perfectly ordered, and any mixing of its elements on one kind of site, as in a solid solution, would usually lower the conductivity, and greatly if their masses differ widely.", "The forces are those of the antiferromagnetic state that was calculated, at 0 K. Heat that the spins carry is left out, and so is their scattering of phonons. That scattering would lower the lattice's part, above all where the spins are disordered. In our test at 300 K, MnF₂, MnO and MnTe, and NiO and Fe₂O₃ with a U, came out at 0.7 to 1.4 times their measured conductivities, but Cr₂O₃ at 3.4 times.", "Wavevectors q are in the reciprocal axes of the conventional cell.", "The remaining notes are on the crystal's structure and ground state.", "r²SCAN can choose the wrong magnetic order, or give one to a crystal that really has none."], "caution": "Some of these results are doubtful; see the notes after them.", "values": {"conductivity_W_per_m_K": null}, "structure": {"cell": {"a": 7.259, "b": 7.825, "c": 9.084, "beta": 126.69}, "sites": [["Ba", "4e", 0.1707, 0.1571, 0.2771], ["Ru", "4e", 0.3103, 0.6698, 0.1965], ["O", "4e", 0.1079, 0.6602, 0.6124], ["O", "4e", 0.1976, 0.5028, 0.251], ["O", "4e", 0.3222, 0.621, 0.0111], ["O", "4e", 0.4034, 0.2264, 0.1272]], "relaxed_in": "r²SCAN", "starting_structure": "a calculated one from the Alexandria database"}, "ground_state": {"method": "r²SCAN", "program": "dft", "energy_above_hull_meV_per_atom": 2, "magnetic_order": "antiferromagnetic"}, "notes_on_the_results": {"notes": ["The conductivity isn't settled, since at 600 K the calculated widths of its phonons are on average 27.2% of their frequencies, counting none as over 100%, and we trust this perturbation theory only up to 8%. Without four-phonon scattering, whose calculated rates are unsure once they are so high, the mean width would be 10.5%. The fitted force constants give no imaginary phonon.", "The solution itself came to 0.59 W/(m K), as a mean over directions. That and the figures below may be far off, and count as no values. In our tests, crystals that were too anharmonic mostly came out at 0.4 to 0.9 times their measured conductivities, but CuI at 4 times. The force constants were fitted to the forces in 36 randomly displaced supercells, with Born charges found by perturbation theory with PBEsol+U, on the crystal as relaxed in that, with a U of 3.5 eV on Ru.", "By direction, the solution came to 0.67 W/(m K) along a, 0.54 along b and 0.61 along c, and its principal values are 0.54, 0.56 and 0.67. The lowest lies along b.", "The heat capacity is 2.23 MJ/(m³ K). In displacements as large as classical thermal motion's, the cubic forces are 26% of the harmonic ones. The strongest bonds set that figure, which says little of a loosely held atom. Over all the modes, most of which carry little heat, the phonons' widths are on average 27.2% of their frequencies, and would be 10.5% without four-phonon scattering. Four-phonon collisions make 55% of the scattering of those that carry the heat.", "Half of the heat is carried by phonons below 41 cm⁻¹, and nine tenths below 273, in a spectrum that reaches 858 and whose widest gap runs from 332 to 745. Half is carried by free paths of over 0.62 nm, in modes that hold 1.6% of the heat capacity. Half is carried by phonons that are faster than 1.5 km/s, and half by those that live longer than 0.37 ps. These medians follow whichever modes still carry the heat, so more scattering can raise them.", "By frequency, in steps of 100 cm⁻¹ from zero, the shares of the heat are 79, 7, 6, 2, 0, 0, 0 and 2%, with 3% above 800. By branch, counted from the lowest at each wavevector, the first 6 carry 21, 21, 11, 5, 4 and 3%, and the other 66 together 36%.", "These are the 8 modes with the largest shares of the heat on this mesh of 245 wavevectors, each with its number of equivalent wavevectors, its frequency, speed and lifetime, and their joint share: branch 3 at q = (1/7, 0, −1/5), ×2, 32 cm⁻¹, 4.1 km/s, 1.6 ps, 3.6%; branch 1 at q = (0, 1/7, 0), ×2, 9 cm⁻¹, 1.4 km/s, 14 ps, 2.7%; branch 2 at q = (1/7, 0, −1/5), ×2, 19 cm⁻¹, 2.9 km/s, 2.2 ps, 2.4%; branch 2 at q = (0, 1/7, 1/5), ×4, 26 cm⁻¹, 2.5 km/s, 1.8 ps, 2.4%; branch 2 at q = (0, 1/7, 0), ×2, 12 cm⁻¹, 1.9 km/s, 6.1 ps, 2.2%; branch 2 at q = (1/7, 1/7, −1/5), ×4, 25 cm⁻¹, 2.6 km/s, 1.4 ps, 2.1%; branch 1 at q = (0, 1/7, 1/5), ×4, 15 cm⁻¹, 1.5 km/s, 4.3 ps, 2.1%; branch 1 at q = (1/7, 1/7, −1/5), ×4, 20 cm⁻¹, 2.5 km/s, 1.6 ps, 2.0%. The modes nearest Γ also stand for the longer waves that the mesh misses, so their shares, and those of the lowest frequencies, depend on the mesh. The four-phonon rates are sampled at random, so the lifetime and share of a mode that is scattered mostly that way can be far off.", "It would be 37% higher without four-phonon scattering, the same with one isotope of each element, and the same by relaxation times, which treat every collision as resisting the flow. Tunnelling between modes gives 80% of it, or 0.47 W/(m K), which is left out of the shares of the heat above. Our own correction for the longest sound waves, which phono3py's mesh samples poorly, gives 3% of the conductivity. In grains of 100 nm, whose walls scatter every phonon, it is 0.59 W/(m K), or 100% as much. Of the heat in those grains, tunnelling aside, half is carried below 43 cm⁻¹ and nine tenths below 277, and the lowest three branches carry 51%. With the bulk crystal's tunnelling, the conductivity within such a grain is 0.66 W/(m K) along a, 0.53 along b and 0.60 along c. Tunnelling isn't calculated again for the mean values without four-phonon scattering, with one isotope of each element and in grains, but is held at 0.47 W/(m K).", "By the fitted force constants, the lowest optical mode at Γ is 37 cm⁻¹, with 54% of its kinetic energy on Ba, 34% on Ru and 12% on O; and the lowest mode of the waves that double the cell, at q = (0, 0, 1/2), is 28 cm⁻¹, moving the atoms mostly along a, with 50% of its kinetic energy on Ba, 30% on Ru and 21% on O. Under 40 cm⁻¹ the fit can be off by tens of cm⁻¹, and can hide a weak instability.", "At 600 K its phonons are strongly damped. Heat then also shifts their frequencies, which is left out, and can change the value by a third or more.", "A separate calculation of its harmonic spectrum, by frozen waves, found no imaginary mode at its own wavevectors.", "The remaining notes are on the crystal's structure and ground state.", "Without a U, the gap in r²SCAN of a compound with moments on an open d shell can be several times too narrow.", "The ground state leaves out spin–orbit coupling, which is strong on Ru, and can change or remove the moments, and with them the order and any gap."]}, "run_times": {"this_property": ["Drawing of randomly displaced supercells: 3 s on 4 vCPUs (AMD EPYC).", "r²SCAN single point, 40 runs (spin-polarised): from 75 s (144 atoms, 4 k-points) to 6.4 min (240 atoms, 2×2×2 k-mesh) on 16 vCPUs, summing to 88 min.", "PBEsol+U single point, 3 runs (48 atoms, spin-polarised): from 13 s to 49 s (both of those: 18 k-points) on 16 vCPUs, summing to 87 s.", "PBEsol+U search for the lowest filling of the orbitals (48 atoms, 4 k-points, spin-polarised, light settings): 20 s on 4 vCPUs (AMD EPYC).", "PBEsol+U relaxation (48 atoms, 18 k-points, spin-polarised, 6 steps): 27 s on 16 vCPUs (AMD EPYC).", "PBEsol+U single point with band energies, 3 runs (48 atoms, 60 k-points, spin-polarised): from 35 s (bands at 15 k-points) to 75 s (bands at 59 k-points) on 16 vCPUs (AMD EPYC), summing to 2.9 min.", "PBEsol+U DFPT permittivity and Born charges with their ground state (48 atoms, 36 k-points, 144-point k-mesh for the field's response in a reduced basis, spin-polarised): 20 min on 32 vCPUs (AMD EPYC).", "phono3py and FourPhonon, phonon Boltzmann transport with three-phonon scattering and randomly sampled four-phonon processes, after a fit of force constants to given forces (24 atoms, 245 three-phonon q-points): 8.8 min on 16 vCPUs (AMD EPYC).", "Together these used 38 vCPU-hours."]}}